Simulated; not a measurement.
{"series": "H in the O vacancy → the vacancy + H on a nearby anion, in a cell of charge +1, at the vacancy that O194 leaves in a stack of amorphous HfO₂ on amorphous InGa₃Zn₂O₈, and in stacks made from the same glass, by the channel's share of In among In and Ga", "what_changes": "the channel's share of In among In and Ga, and with it the glass's own bonds and built-in field, as it rearranged when its cations were replaced. So a change between members is partly an accident of this small cell, and needn't have the sign of the mean over a film", "about": "These values are gathered from the members' own records, and the series may have further members that aren't given here. A pair of members is compared in the methods that have both. The methods disagree on it if two put it in opposite orders, each by more than any stated margin, and it's otherwise too close to tell if one is within that margin. Signs are counted likewise. A percentage is null where the mean size is within the margin. Agreement between methods doesn't show that they're right.", "quantities": [{"quantity": "the barrier from the start, in eV", "methods_and_checks": ["Plane-wave PAW DFT, with waves that fade out about a cutoff of 510 eV and end at 561, the one k-point (¼, ¼, ¼) and 0.01 eV of Gaussian smearing. A learned potential proposed each route, and r²SCAN and HSE06 each relaxed its ends and its elastic band, unless a member's note says otherwise. The other hybrids are single points on HSE06's path, and the other functionals on r²SCAN's. Each member has its own lowest route, so the partner atoms can differ, as well as what the series changes. A route has a start and an end. Each is this route's own local minimum, with the reactants or the products side by side, and their lowest form can lie well under it. Against 10 measured activation energies of H₂'s reaction with dangling bonds and of the H's loss, with zero-point terms, HSE06 was 0.35 eV off on average (16% of their size). That missed our marks, but beat predicting no change between like cases. The others' mean misses were: HISS 0.36 eV (17%), r²SCAN 0.39 eV (18%). At the Si and Ge of a channel, its barriers counted from H₂ in the gas were on average 0.33 eV too low (21%), and its energies to free an H atom 0.48 eV too high (18%). Some of the measured barriers count from H₂ dissolved in the oxide, which could move that first error by 0.1 eV (6%) either way. Those are all in Si, SiGe, SiC or SiO₂, and no other material's, passivant's or step's energy was checked."], "members": [{"member": "25%: a vacancy of O, with amorphous InGa₃Zn₂O₈", "note": "The two paths differ in whether Hf166–O221 changes, so some of the functionals' spread may come from that.", "HSE06": 2.21, "HISS": 2.37, "r²SCAN": 2.25}, {"member": "50%: a vacancy of O, with amorphous InGaZnO₄", "note": "In HSE06 and r²SCAN an atom over 5 Å away moves by over 0.4 Å between the ends, so the energies may include a change in the stack itself. The two paths differ in whether Zn51–O95, O92–Hf180, O99–Hf162 and O128–Hf172 change, so some of the functionals' spread may come from that.", "r²SCAN": 2.34}, {"member": "75%: a vacancy of O, with amorphous In₃GaZn₂O₈", "note": "In HSE06 and r²SCAN an atom over 5 Å away moves by over 0.4 Å between the ends, so the energies may include a change in the stack itself. The two paths differ in whether In5–O195, In9–O250, In27–O207 and In27–O240 change, so some of the functionals' spread may come from that.", "HSE06": 2.85, "HISS": 3.04, "r²SCAN": 2.85}], "agreement": {"margin": 0.05, "all methods": {"on_each_member's_sign": {"agree": 2, "disagree": 0}, "on_each_pair's_order": {"agree": 1, "disagree": 0}}, "HSE06 against r²SCAN": {"on_each_member's_sign": {"agree": 2, "disagree": 0}, "on_each_pair's_order": {"agree": 1, "disagree": 0}, "mean_difference": -0.02, "mean_absolute_difference_as_percent_of_the_mean_size": 0.8, "mean_absolute_difference_in_changes_between_members_as_percent_of_their_mean_size": 6.7}, "HISS against r²SCAN": {"on_each_member's_sign": {"agree": 2, "disagree": 0}, "on_each_pair's_order": {"agree": 1, "disagree": 0}, "mean_difference": 0.155, "mean_absolute_difference_as_percent_of_the_mean_size": 6.1, "mean_absolute_difference_in_changes_between_members_as_percent_of_their_mean_size": 11.7}}}]}